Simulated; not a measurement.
{"formula": "BaBiAs2", "space_group": "C2/m", "property": "plasma frequency and Fermi velocity", "method": {"name": "r²SCAN+rVV10", "program": "The DFT code and BoltzTraP2 26.3.1", "known_error": "In our tests on 28 metals, its plasma frequencies missed the measured ones by 13% in the median and were mostly too high, most of all in the magnets Fe and FeSn, at 1.7 and 2.6 times the measured."}, "notes": ["BoltzTraP2 interpolated the bands from 632 irreducible k-points. The sums over the Fermi surface are at 300 K, without spin–orbit coupling. The plasma frequency is Drude's, unscreened. All electrons are taken to have one mean free path λ, which isn't calculated. Correlations that make electrons heavier are left out."], "caution": "Some of these results are doubtful; see the notes after them.", "values": {"plasma_frequency_eV": 1.49, "rms_fermi_velocity_1e5_m_per_s": 4.71, "resistivity_times_mean_free_path_1e-16_ohm_m2": 110, "lowest_plasma_frequency_eV": 0.83, "highest_plasma_frequency_eV": 2.07, "resistivity_times_mean_free_path_along_best_axis_1e-16_ohm_m2": 59.7, "resistivity_times_mean_free_path_along_worst_axis_1e-16_ohm_m2": 369}, "structure": {"cell": {"a": 10.318, "b": 8.062, "c": 6.327, "beta": 111.97}, "sites": [["Ba", "4i", 0.1497, 0, 0.3146], ["Bi", "4i", 0.4911, 0, 0.7602], ["As", "8j", 0.1559, 0.2221, 0.8153]], "relaxed_in": "r²SCAN+rVV10", "starting_structure": "a calculated one, made by putting other elements into a structure from the Materials Project or the Crystallography Open Database and relaxing it with the learned potential PET-OMat"}, "ground_state": {"method": "r²SCAN+rVV10", "program": "dft", "energy_above_hull_meV_per_atom": 29, "magnetic_order": "none"}, "notes_on_the_results": {"notes": ["The plasma frequency is 2.07 eV along b, 1.28 at 8° from a and 0.83 at 8° from the normal to the ab plane, with a root mean square of 1.49. On their own k-mesh, these sums have 0.12 states per eV and atom at the Fermi level.", "The resistivity times λ is 59.7 × 10⁻¹⁶ Ω m² along b, 130 at 5° from a and 369 at 5° from the normal to the ab plane, with a harmonic mean of 110.", "In this method it has few carriers, whose number rests on a slight overlap of the bands, so these figures are only rough."]}, "run_times": {"this_property": ["r²SCAN+rVV10 single point with band energies, 5 runs (8 atoms, 175 k-points): from 10 s (bands at 88 k-points) to 20 s (bands at 632 k-points) on 16 vCPUs (AMD EPYC), summing to 77 s.", "BoltzTraP2, band interpolation and Boltzmann transport, 3 runs (8 atoms, 3 bands): from 2 s (88 irreducible k-points) to 4 s (632 irreducible k-points) on 4 vCPUs (Intel Xeon), summing to 9 s.", "Together these used 21 vCPU-minutes."]}}